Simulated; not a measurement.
{"formula": "Sn3WO6", "space_group": "C2/c", "property": "surface energy and band edges", "of": {"face": "(0 0 1)", "termination": "O, with Sn at 1.20 Å beneath it as cut"}, "method": {"name": "r²SCAN+rVV10 on a slab, with HSE06 for the band edges that are marked so", "program": "dft", "known_error": "In our tests on ten faces, ionisation energies were on average 0.4 eV off in HSE06 and 0.8 in r²SCAN, and up to 1.1 and 1.7 too low (MgO), and seven faces' affinities 0.3 and 0.4 eV off on average, and up to 0.9 and 1.2; the surface energy is untested."}, "notes": ["Layers, chains or molecules can stay where the learned potential left them, with forces under the limit, so the outer atoms' moves are unsure.", "The cut breaks only long contacts, 7.8 Sn–O (2.72 to 2.75 Å) per nm², for the two new faces together.", "The slab is bare and stoichiometric. A learned potential (PET-OMat) chose its cut and starting positions, from which r²SCAN+rVV10 relaxed it, with its middle held. A reconstruction may have been missed.", "The values leave out spin–orbit coupling.", "The remaining notes are on the crystal's structure and ground state.", "The gap in r²SCAN+rVV10 is typically 20 to 30% too narrow, by our tests."], "structure": {"cell": {"a": 12.684, "b": 8.04, "c": 13.693, "beta": 111.49}, "sites": [["Sn", "8f", 0.0733, 0.1262, 0.1171], ["Sn", "8f", 0.1624, 0.4364, 0.3721], ["Sn", "8f", 0.1668, 0.1494, 0.8844], ["W", "8f", 0.0792, 0.3689, 0.5913], ["O", "8f", 0.0441, 0.1453, 0.5432], ["O", "8f", 0.0455, 0.4004, 0.0796], ["O", "8f", 0.0634, 0.3568, 0.8799], ["O", "8f", 0.1707, 0.3417, 0.722], ["O", "8f", 0.1869, 0.3926, 0.5307], ["O", "8f", 0.2101, 0.1407, 0.0596]], "relaxed_in": "r²SCAN+rVV10", "starting_structure": "a calculated one from the Materials Project", "slab": {"atoms": 80, "thickness_A": 25.5, "surface_cell": {"a": 7.51, "b": 7.51, "gamma": 115.3}}}, "values": {"surface_energy_J_per_m2": 0.27, "ionisation_energy_eV": 6.06, "electron_affinity_eV": 3.97, "ionisation_energy_hse06_eV": 6.31, "electron_affinity_hse06_eV": 3.65, "gap_at_face_eV": 2.09, "tensile_surface_stress_averaged_over_directions_N_per_m": 0.2, "outer_atoms_move_out_from_slab_middle_A": {"O": -0.01}}, "ground_state": {"method": "r²SCAN+rVV10", "program": "dft", "energy_above_hull_meV_per_atom": 35, "magnetic_order": "none"}, "run_times": {"this_property": ["The learned potential PET-OMat, first guess at the structure, which DFT may not use (40 atoms): 11 s on 4 vCPUs (AMD EPYC).", "The learned potential PET-OMat, screening and relaxations of candidate slabs, 4 runs: from 3.5 min (at most 128 atoms, 1 face) to 26 min (at most 128 atoms, 12 faces) on 16 vCPUs, summing to 49 min.", "r²SCAN+rVV10 relaxation in a fixed cell, 5 runs (cell with vacuum): from 48 s (40 atoms, 9 k-points, 8 steps) to 2.0 min (120 atoms, 4 k-points, 6 steps) on 16 vCPUs (AMD EPYC), summing to 6.3 min.", "r²SCAN+rVV10 single point, 9 runs: from 9 s (40 atoms, 18 k-points) to 92 s (120 atoms, 6 k-points, cell with vacuum) on 16 vCPUs (AMD EPYC), summing to 4.8 min.", "r²SCAN+rVV10 single point (40 atoms, 4 k-points, cell with vacuum): 29 s on 4 vCPUs (AMD EPYC).", "r²SCAN+rVV10 single point with band energies, 4 runs: from 8 s (40 atoms, 18 k-points, bands at 1 k-point) to 3.4 min (120 atoms, 6 k-points, bands at 14 k-points, cell with vacuum) on 16 vCPUs (AMD EPYC), summing to 5.0 min.", "HSE06 single point with band energies (40 atoms, 18 k-points, bands at 3 k-points): 48 s on 32 vCPUs (AMD EPYC).", "HSE06 single point (40 atoms, 4 k-points, cell with vacuum): 8.5 min on 16 vCPUs (AMD EPYC).", "HSE06 single point (80 atoms, 2 k-points, cell with vacuum): 66 min on 32 vCPUs (Intel Xeon).", "Together these used 55 vCPU-hours.", "These runs were for 3 cuts of its faces together."]}}